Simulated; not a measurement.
{"step": "Ta(CH3)3Cl* + AlH(CH3)2Cl* → TaH(CH3)3Cl* + Al(CH3)2Cl*", "face": "Al₃Ta(110)", "about": "Part of a network of reactions for the thermal atomic layer deposition of Al3Ta on itself. The slab was cut from the crystal at rev-vdW-DF2's lattice (a = 3.846, c = 8.550 Å), and is 8.1 Å thick, with its lowest 57% of atoms held and Al outermost. In rev-vdW-DF2 it had the lowest surface energy of 23 endings of 9 low-index faces that aren't polar, each in its smallest cell, at chemical potentials midway between those of the film's equilibria with its two neighbouring solids. In rev-vdW-DF2's tests of this slab with Cl, CO and an adatom, a finer k-mesh than the energies' moved an energy of adsorption by up to 0.01 eV (0.7%), a wider cell (where the site was the same) by 0.01 eV (0.6%), and more held layers by 0.04 eV (2.3%), where the percentages are of those energies' mean size.", "method": "Plane-wave PAW DFT in our DFT code. rev-vdW-DF2 made the structures and vibrations, from starts that learned potentials proposed, and r²SCAN+rVV10, optB88-vdW and RPBE are single points on those structures. optB88-vdW is close kin to rev-vdW-DF2, so their agreement shows little, and RPBE has no dispersion, so it binds large fragments too weakly. A star marks what is adsorbed. Each fragment is alone in its cell on a clean face, where a film that grows is crowded and rough. Energies are electronic, with no zero-point energy unless they say so. The slab is Al66Ta18, with its lowest 48 atoms held, in a cell of 1.40 nm² by 27.5 Å, with a dipole correction. Its k-mesh is 2×2 shifted for structures and 3×3 for energies, which are extrapolated from a Gaussian smearing of 0.2 eV. Each energy had a search for lower electronic states. rev-vdW-DF2's also tested for a magnet, and the other methods have spin only where it found one. Wavenumbers are with the slab held still, so by the reduced mass the stretch of a bond to one of its atoms is too low, by up to about half where that atom is much the lighter. Reactants and products are each at their lowest found, and apart, from runs that aren't among those timed here. For a metal complex that any cycle doses, a whole silane, H2, O2, O3 and N2O, that is only among the forms in which it lands from the gas. Atoms count as bonded within 1.22 times the sum of their covalent radii plus 0.1 Å, and hollows of different stacking aren't told apart.", "search": "The learned potential PET-MAD began 18 scans and 40 guesses with the bonds half made, and refined the lowest, which it also tried at 24 other places. Another learned potential climbed from 32 copies of the lowest tops. DFT tried 5 of the lowest paths, and a lower one may exist. Moves between sites and conformers are taken to be faster than the step. One calculator jumped between all these structures, which is the likely cause of any warning on its trajectory's energy.", "known_errors": ["Against 15 barriers of small molecules on Ru, Rh, Ir and NiAl, derived from measurements (three are those of functionals that match molecular beams, one of them RPBE), the mean absolute error was 0.41 eV (46% of the mean size) in rev-vdW-DF2, 0.50 (55%) in r²SCAN+rVV10, 0.35 (39%) in optB88-vdW and 0.16 (18%) in RPBE. On average rev-vdW-DF2 put the 7 from the gas 0.56 eV (77%) too low, the 5 splittings on the surface 0.29 eV (31%) too low and the 3 recombinations 0.28 eV (22%) too high. In rev-vdW-DF2, 29 differences between them of over 0.2 eV (0.87 on average) were 58% off, and 86% had the right sign. So rev-vdW-DF2 missed our pass mark (0.2 eV and 25%, with differences under 50% off and 85% right in sign). RPBE met it. Trends between faces are barely tested. No measured case had a halogen, a precursor or a large ligand, or was on Mo or a silicide.", "In all 26 whole reactions that were checked against tabulated enthalpies (of metal halides, carbonyls and RuO₄), all four methods put the way from the gaseous precursor to the film too far uphill, by a mean 1.6 to 1.9 eV a molecule (47% to 57% of the mean size). Their spread doesn't show this error, and how it's shared among the steps is unknown.", "A random 162 steps were searched again on PET-MAD alone, about three times as hard and from another seed. In rev-vdW-DF2 its top was over 0.1 eV lower (about 14% of a typical barrier) in 24, and that much higher in 11. Only 10 of the lower ones were converged saddles that lead to the products, and those were at most 0.5 eV lower.", "As a test of the program alone, VASP made r²SCAN+rVV10 single points on the same structures for 1099 steps of smaller fragments without spin. Its barriers differed from our DFT code's by a mean 0.004 eV (0.6% of their mean size), and by at most 0.03."], "outcome": "The top is a saddle that was converged on DFT's forces, with a negative curvature along its mode. DFT relaxations from its two sides gave the structures before and after it. Those could stop at 0.05 eV/Å, so either may be a shelf and no true minimum.", "top_above_the_reactants_eV": {"rev-vdW-DF2": 0.96, "r²SCAN+rVV10": 0.97, "optB88-vdW": 0.98, "RPBE": 1.34, "range": "0.38 eV, 36% of their mean size (0.02 eV without RPBE)"}, "reaction_energy_eV": {"rev-vdW-DF2": -0.14, "r²SCAN+rVV10": -0.33, "optB88-vdW": -0.01, "RPBE": 0.17, "range": "0.50 eV, 308% of their mean size (0.32 eV without RPBE)", "signs": "differ, but only by RPBE's"}, "rates": {"about": "By transition-state theory, at kT/h over the highest in free energy of the top and the two sides, with no tunnelling, diffusion or count of equivalent paths. Where two fragments meet, a constant is per site, and is to be multiplied by both coverages. The adsorbate's atoms vibrate harmonically on a rigid slab, with imaginary modes and those under 50 cm⁻¹ raised to that, which understates the entropy of what is loosely bound.", "°C": [200, 300, 400], "forward": {"rev-vdW-DF2_zero_point_change_to_the_top_eV": 0.02, "rev-vdW-DF2_prefactor_over_the_top_at_300_°C_per_s": "3.5e+11", "log10_rate_constant_per_s": {"rev-vdW-DF2": [1.1, 2.9, 4.2], "r²SCAN+rVV10": [1.0, 2.9, 4.1], "optB88-vdW": [1.0, 2.8, 4.1], "RPBE": [-2.9, -0.4, 1.3], "range": [4.0, 3.3, 2.9], "range_without_RPBE": [0.1, 0.1, 0.1]}}, "backward": {"rev-vdW-DF2_zero_point_change_to_the_top_eV": -0.04, "rev-vdW-DF2_prefactor_over_the_top_at_300_°C_per_s": "6.1e+12", "log10_rate_constant_per_s": {"rev-vdW-DF2": [1.4, 3.4, 4.8], "r²SCAN+rVV10": [-0.7, 1.7, 3.4], "optB88-vdW": [2.7, 4.5, 5.7], "RPBE": [0.7, 2.8, 4.3], "range": [3.4, 2.8, 2.3], "range_without_RPBE": [3.4, 2.8, 2.3]}}}, "in_rev-vdW-DF2": {"apart": {"Ta(CH3)3Cl*": "Ta to 4 Al and 1 Ta; C to 1 Al (×3); Cl to 1 Al", "AlH(CH3)2Cl*": "Cl to 1 Al; H to 1 Al", "Al(CH3)2Cl*": "Al to 3 Al and 1 Ta; C to 1 Al; Cl to 1 Al", "TaH(CH3)3Cl*": "Ta to 4 Al and 1 Ta; C to 1 Al (×2); Cl to 1 Al; H to 1 Al"}, "along_the_path": {"before": {"eV_against_the_top_on_the_structures_mesh": -0.4, "parting_Al15–H25_Å": 1.73, "forming_Ta1–H25_Å": 3.51, "bonded": "Ta to 4 Al and 1 Ta; C to 1 Al (×2); Cl to 1 Al (×2); H to 1 Al"}, "top": {"eV_against_the_top_on_the_structures_mesh": 0.0, "parting_Al15–H25_Å": 2.25, "forming_Ta1–H25_Å": 2.1, "bonded": "Ta to 4 Al and 1 Ta; C to 1 Al (×2); Cl to 1 Al (×2); H to 1 Al"}, "after": {"eV_against_the_top_on_the_structures_mesh": -0.85, "parting_Al15–H25_Å": 3.25, "forming_Ta1–H25_Å": 1.89, "bonded": "Ta to 4 Al and 1 Ta; C to 1 Al (×2); Cl to 1 Al (×2); Al to 3 Al and 1 Ta; H to 1 Al"}}, "at_the_top": {"bonds_to_the_slab_Å": {"Ta1–Ta(s)": [2.74], "Ta1–Al(s)": [2.81, 2.96, 2.98, 3.21], "C2–Al(s)": [2.27], "C10–Al(s)": [2.14], "Cl14–Al(s)": [2.4], "Cl24–Al(s)": [2.55], "H25–Al(s)": [1.77]}, "own_bonds_Å": {"Ta1–C2": 2.37, "Ta1–C6": 2.25, "Ta1–C10": 2.47, "Ta1–Cl14": 2.54, "Al15–C16": 1.96, "Al15–C20": 1.96, "Al15–Cl24": 2.28, "Ta1–H25": 2.1}, "bader_charge_e": -2.14, "bader_charges_e": {"Ta1": 1.21, "C2": -0.65, "C6": -0.41, "C10": -0.67, "Cl14": -0.74, "Al15": 2.19, "C16": -0.73, "C20": -0.7, "Cl24": -0.88}, "work_function_eV": {"clean": 4.01, "with_it": 3.87}, "d_band_centre_of_the_bonded_atoms_when_clean_eV": 0.47, "largest_move_of_a_slab_atom_Å": 0.16, "wavenumbers_cm-1": "82i 41 48 66 76 81 99 105 118 126 133 149 151 160 170 172 181 187 204 208 239 250 305 320 340 352 362 369 409 441 489 498 553 557 583 591 622 675 687 695 711 731 741 861 1161 1175 1181 1186 1210 1259 1344 1367 1377 1382 1387 1394 1396 1399 1407 1421 2823 2864 2898 2903 2923 2927 2945 2960 2980 2988 2997 3002 3002 3012 3042", "structure_Å": "Ta1 0.00 0.00 1.56; C2 -1.85 -1.29 2.27; H3 -1.97 -2.38 2.42; H4 -1.44 -0.96 3.25; H5 -2.84 -0.83 2.21; C6 2.03 0.14 2.50; H7 2.59 -0.79 2.68; H8 1.79 0.56 3.51; H9 2.74 0.85 2.03; C10 0.73 -2.27 2.19; H11 0.08 -3.16 2.15; H12 0.51 -1.76 3.14; H13 1.77 -2.62 2.32; Cl14 -1.71 1.68 2.38; Al15 1.52 3.68 2.96; C16 3.48 3.67 3.05; H17 3.95 4.30 2.28; H18 3.92 2.66 2.99; H19 3.75 4.07 4.04; C20 0.44 3.13 4.50; H21 -0.62 3.43 4.42; H22 0.87 3.67 5.37; H23 0.48 2.06 4.73; Cl24 0.76 5.78 2.52; H25 0.77 1.94 1.74; Ta(s) -0.25 0.12 -1.17; Al(s) 1.15 -2.11 0.09; Al(s) -1.70 2.28 0.06; Al(s) -1.70 -1.94 0.10; Al(s) 1.12 2.31 0.04; Al(s) 1.08 6.49 0.09"}}, "run_times": ["a search for a fragment's poses with the learned potential PET-MAD (98 atoms): 1,256 s on 16 vCPUs (Intel Xeon).", "a search for a step's saddles with the learned potential PET-MAD (109 atoms): 2,437 s on 16 vCPUs (AMD EPYC).", "rev-vdW-DF2 search for a saddle and its ends in our DFT code, with the learned potential PET-MAD choosing the steps, 2 runs (109 atoms): 1,705 to 2,405 s each on 16 vCPUs (Intel Xeon).", "rev-vdW-DF2 relaxation of a slab in our DFT code (84 atoms): 35 s on 16 vCPUs (AMD EPYC).", "rev-vdW-DF2 single point on a slab in our DFT code, with a search for lower electronic states, 3 runs (84 to 109 atoms): 17 to 260 s each on 16 vCPUs (AMD EPYC).", "r²SCAN+rVV10 single point on a slab in our DFT code, with a search for lower electronic states, 2 runs (84 to 109 atoms): 101 to 277 s each on 16 vCPUs (AMD EPYC, Intel Xeon).", "optB88-vdW single point on a slab in our DFT code, with a search for lower electronic states, 2 runs (84 to 109 atoms): 38 to 62 s each on 16 vCPUs (AMD EPYC).", "RPBE single point on a slab in our DFT code, with a search for lower electronic states, 2 runs (84 to 109 atoms): 43 to 163 s each on 16 vCPUs (AMD EPYC, Intel Xeon).", "searches for saddles and their ends with a learned potential, and not DFT (109 atoms): 37 s on one shared H100.", "rev-vdW-DF2 force constants of an adsorbate by finite differences in our DFT code, 5 runs (109 atoms): 490 to 1,964 s each on 16 vCPUs (AMD EPYC, Intel Xeon)."]}